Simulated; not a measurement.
{"formula": "Al2S3", "space_group": "Cc", "property": "elastic stiffness", "method": {"name": "r²SCAN, from the stresses under strains of about 1% with the atoms relaxed, at 0 K", "program": "dft", "known_error": "In our tests of r²SCAN on semiconductors and insulators without moments, the bulk modulus was typically 6% from the measured one (167 crystals), and the shear modulus 4%, mostly too high (57)."}, "notes": ["The constants are the independent ones, in Voigt's notation, with x along a and y in the plane of a and b.", "The first three moduli are a polycrystal's, as Hill's means of Reuss's and Voigt's bounds, and they give the sound speeds and the Debye temperature. The hydrostatic bulk modulus is a single crystal's, in the limit of zero pressure. The minimum conductivity is Cahill's estimate of what vibrations alone would carry in the same solid fully disordered, at high temperature, and isn't the crystal's.", "An elastically stable crystal can still have unstable vibrations.", "The remaining notes are on the crystal's structure and ground state.", "The gap in r²SCAN is typically 20 to 30% too narrow, by our tests."], "caution": "The crystal's structure or ground state is in some doubt; see the notes after the results.", "values": {"bulk_modulus_GPa": 38.9, "shear_modulus_GPa": 26.4, "young_modulus_GPa": 64.7, "poisson_ratio": 0.22, "elastically_stable": true, "elastic_constants_GPa": {"C11": 75.0, "C12": 19.5, "C13": 17.6, "C22": 67.5, "C23": 14.7, "C33": 111, "C44": 26.2, "C55": 23.8, "C66": 28.0, "C15": 9.0, "C25": -10.6, "C35": -4.5, "C46": -11.1}, "density_g_per_cm3": 2.29, "hydrostatic_bulk_modulus_GPa": 38.1, "bulk_modulus_bounds_GPa": [38.1, 39.7], "shear_modulus_bounds_GPa": [23.8, 29.1], "universal_anisotropy_index": 1.1, "bulk_over_shear_modulus": 1.47, "young_moduli_along_x_y_z_GPa": [60.8, 54.7, 104], "linear_compressibilities_along_x_y_z_per_TPa": [8.51, 11.5, 6.26], "longitudinal_sound_speed_km_per_s": 5.69, "transverse_sound_speed_km_per_s": 3.4, "mean_sound_speed_km_per_s": 3.76, "debye_temperature_K": 401, "minimum_lattice_thermal_conductivity_W_per_m_K": 0.89}, "measured": ["Measured on Al2S3 (wurtzite, P63mc): density 2.55 g/cm³."], "structure": {"cell": {"a": 6.414, "b": 11.27, "c": 6.36, "beta": 108.66}, "sites": [["Al", "4a", 0, 0.0843, 0], ["Al", "4a", 0.0318, 0.2529, 0.5029], ["S", "4a", 0.1423, 0.4095, 0.3679], ["S", "4a", 0.1431, 0.0799, 0.3798], ["S", "4a", 0.1518, 0.2458, 0.8834]], "relaxed_in": "r²SCAN", "starting_structure": "a calculated one from the Alexandria database"}, "ground_state": {"method": "r²SCAN", "program": "dft", "energy_above_hull_meV_per_atom": 7, "magnetic_order": "none"}, "notes_on_the_results": {"notes": ["The remaining notes are on the crystal's structure and ground state.", "The crystal lies 7 meV per atom above another structure of this formula, one from the Materials Project in space group I4_1/amd."]}, "run_times": {"this_property": ["r²SCAN relaxation in a fixed cell for the elastic constants, 9 runs (10 atoms, 100 k-points): from 7 s (4 steps) to 20 s (5 steps) on 16 vCPUs, summing to 1.8 min."]}}